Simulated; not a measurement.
{"material": "amorphous SiO₂/largely crystalline HfO₂ with an oxide layer of 50% Ce and 50% Ga", "family": "dipole layers between amorphous silica and largely crystalline hafnia", "design": {"dopant": "Ce", "codopant": "Ga", "share": 50}, "added_cations_1e14_per_cm2": {"Ce": 3.63, "Ga": 3.63}, "method": "Learned potentials made this structure. NEP89 quenched the two films, and PET-MAD relaxed them, and then, with every mass set to 25 u, melted the middle of the stack at 5000 K, held it at 3200 K for 4.5 ps, cooled it to 1400 K in 9 ps and then to 100 K, and relaxed it. r²SCAN at 500 eV (PAW, Γ point, dipole correction) then relaxed it for up to 12 steps, towards 0.12 eV/Å. Atoms tagged 0 stayed where the potentials put them, and those tagged 2 moved as one body. The undoped stacks' and crystalline oxides' values were calculated beforehand in the DFT code, with the same PAW files. A threshold shift is the vacuum step of a blank, which is the same stack with a layer of HfO₂, less this stack's.", "check_against_measurements": "This method missed its check: for six elements, differences between mean shifts were 0.32 V off, where 0.25 was allowed and predicting no change gives 0.44. That supports a large change's direction, and not its size. The other quantities are unchecked. No measured shift was compared for Ce. No measured shift was compared for Ga.", "limits": "There is no silicon channel, gate metal or fixed charge, and the layer was put at the interface by hand. The potentials have no explicit long-range electrostatics. PET-MAD's energies favour large dipoles more than r²SCAN's do, so it probably exaggerates differences between layers. The slab's free faces can set its gap. The melt's height is fixed by an assumed volume for each oxide, which the added thickness mostly repeats.", "note": "This is one small glass. Its step scatters from glass to glass by 0.6 to 1.2 V, depending on the layer, so only the mean of many is a prediction. A state's shares are as the DFT code divides it among the atoms, and another division would give other shares.", "zero_of_the_shifts": "The blank only adds HfO₂ to HfO₂, which should shift nothing, yet its vacuum step lies 0.26 ± 0.05 V from that of the stack with no layer, for an unknown cause. So the zero of these shifts is unsure by about that much, and those from the blank were mostly more negative than the measured ones. This layer's mean shift is negative from the blank and positive from the stack with no layer, so the calculation doesn't show which way it moves a threshold.", "threshold_shift_of_all_cells_V": {"mean": -0.253, "standard_error": 0.059, "cells": 126, "mean_from_the_stack_with_no_layer": 0.024}, "r2SCAN": {"vacuum_step_hafnia_less_silica_eV": -0.978, "slab_gap_eV": 0.91, "highest_filled_state_shares": {"Si": 0.01, "O": 0.94, "Hf": 0.03, "Ga": 0.0, "Ce": 0.03}, "lowest_empty_state_shares": {"Si": 0.0, "O": 0.05, "Hf": 0.0, "Ga": 0.0, "Ce": 0.95}, "threshold_shift_V": -0.875, "largest_force_left_eV_per_angstrom": 0.098, "dopants": {"Ce": {"effective_coordination_number": 5.21, "oxygen_bond_angstrom": 2.261, "share_of_its_oxygens_on_Si": 0.5, "share_of_its_oxygens_on_Hf": 0.5}, "Ga": {"effective_coordination_number": 4.2, "oxygen_bond_angstrom": 1.853, "share_of_its_oxygens_on_Si": 0.13, "share_of_its_oxygens_on_Hf": 0.87}}, "Si_O_Si_bridges": 40, "oxygens_on_one_Si": 16, "O_O_bonds": 0}, "structure_from_the_learned_potentials": {"cell_angstrom": [10.5, 10.5, 29.0], "elements": "Si Si Si O O O O O Si O O O O O O O O O Si O Si O O O Si O O O O O Si O Si O O Si Si O Si Si Si O O O Si O O O Si O O Si O Si Si O O O O O O O O Si O O O Si Si O Si Si Hf O O Hf Hf O Hf O O O O O O Hf O Hf O Hf Hf O O Hf Hf O O O O Hf O O Hf O O O O Hf Hf Hf O Hf O O O O O Hf O O O O O Hf O Hf Hf O Hf O O O Hf O Hf O O O O O Hf O O O O Ga Ce O O Ga O Ce Ce O O Ga O O O O O O Ce O O Ga", "tags": "1010001100100101101101001010101101011000111101100110110100011001010110001221222122211212222212121222111211211122111121211121212211112222212111211111111111111111111111", "positions_angstrom": [[5.45, 9.524, 10.659], [5.356, 6.507, 5.865], [5.537, 1.578, 9.166], [4.18, 5.397, 5.704], [1.628, 4.806, 5.632], [1.114, 8.47, 7.799], [7.338, 1.27, 15.176], [4.719, 4.016, 12.544], [8.049, 5.33, 6.077], [6.78, 2.412, 8.53], [8.807, 6.425, 12.293], [6.089, 2.103, 6.013], [2.906, 4.525, 7.928], [2.076, 1.448, 9.996], [0.042, 10.028, 6.0], [6.578, 5.518, 11.375], [4.54, 4.965, 9.883], [6.75, 5.894, 5.272], [3.168, 5.515, 9.183], [3.971, 10.164, 10.884], [1.043, 8.726, 6.207], [5.434, 8.171, 9.769], [2.514, 9.02, 5.648], [9.442, 9.755, 8.333], [0.621, 0.902, 9.564], [4.476, 9.098, 7.551], [6.625, 1.641, 12.601], [7.927, 3.803, 6.585], [1.08, 8.32, 15.149], [8.487, 1.21, 6.782], [8.197, 5.302, 11.3], [0.737, 9.761, 9.967], [0.017, 8.71, 8.957], [1.343, 7.134, 12.433], [3.513, 2.834, 5.991], [3.375, 1.211, 10.961], [8.732, 0.654, 14.549], [0.571, 7.324, 5.546], [4.574, 1.642, 6.364], [4.758, 7.742, 8.385], [8.814, 3.479, 13.501], [8.752, 7.72, 15.03], [6.451, 9.276, 11.881], [6.57, 9.171, 19.78], [0.358, 5.767, 5.985], [9.802, 1.342, 10.415], [6.269, 0.218, 9.776], [5.62, 6.753, 7.448], [9.351, 6.058, 8.511], [2.028, 5.582, 10.337], [8.735, 5.187, 9.743], [4.083, 9.208, 5.97], [4.615, 2.127, 10.359], [2.354, 5.998, 11.919], [9.804, 0.37, 7.204], [9.775, 7.381, 9.378], [4.896, 7.964, 5.246], [0.142, 5.61, 7.606], [4.504, 1.344, 7.969], [3.089, 7.768, 16.845], [2.075, 4.7, 12.867], [0.369, 1.413, 7.909], [4.37, 0.25, 5.547], [4.993, 5.172, 11.458], [9.456, 5.36, 5.25], [4.92, 2.198, 14.643], [3.315, 7.041, 8.552], [6.454, 2.236, 14.115], [2.686, 8.369, 15.355], [8.207, 6.273, 7.397], [3.06, 4.377, 6.305], [7.349, 2.369, 6.994], [3.189, 3.22, 13.644], [9.98, 5.215, 23.698], [6.483, 8.022, 23.753], [4.705, 0.55, 16.142], [1.233, 9.173, 23.322], [9.982, 10.465, 23.699], [8.23, 3.922, 23.327], [1.726, 4.24, 17.877], [1.232, 7.703, 21.932], [1.23, 5.179, 21.74], [2.98, 5.215, 23.694], [0.252, 5.942, 16.016], [10.207, 1.199, 19.976], [2.982, 1.339, 22.224], [1.038, 10.072, 17.628], [8.233, 9.172, 23.327], [6.478, 2.772, 23.754], [6.48, 1.336, 22.229], [1.231, 3.923, 23.322], [8.229, 2.451, 21.94], [1.486, 2.315, 14.661], [2.982, 6.589, 22.224], [8.287, 5.352, 19.593], [4.74, 10.428, 21.741], [6.718, 4.082, 19.191], [2.982, 8.025, 23.749], [4.737, 5.179, 21.742], [4.732, 3.923, 23.324], [4.678, 5.164, 17.311], [3.966, 3.605, 19.327], [1.276, 0.745, 15.931], [8.232, 7.702, 21.938], [3.964, 6.393, 11.905], [8.26, 6.629, 18.042], [8.23, 5.176, 21.744], [6.634, 7.892, 18.155], [0.903, 4.022, 15.894], [3.633, 3.403, 17.413], [4.734, 7.703, 21.936], [9.979, 1.337, 22.226], [2.946, 6.112, 20.046], [1.107, 6.996, 18.423], [2.976, 10.0, 15.341], [4.766, 7.251, 18.689], [8.23, 10.427, 21.744], [8.297, 10.228, 19.508], [6.481, 5.213, 23.701], [8.138, 9.24, 17.691], [6.612, 6.447, 20.109], [9.964, 6.322, 20.205], [1.23, 10.428, 21.74], [1.232, 10.226, 19.611], [9.984, 8.024, 23.75], [4.638, 10.259, 19.67], [4.735, 9.173, 23.324], [1.229, 2.452, 21.933], [1.072, 5.288, 19.509], [3.008, 1.646, 12.435], [6.21, 1.187, 20.066], [8.183, 1.51, 18.369], [6.483, 6.586, 22.228], [4.732, 2.453, 21.934], [9.98, 6.588, 22.226], [6.482, 10.463, 23.703], [2.983, 10.465, 23.692], [8.389, 9.996, 13.452], [2.979, 2.775, 23.748], [2.917, 9.025, 19.705], [4.907, 5.321, 19.519], [9.977, 9.136, 19.583], [9.982, 2.774, 23.751], [9.827, 4.022, 19.181], [9.219, 1.87, 13.505], [6.55, 2.351, 18.676], [10.025, 8.035, 17.162], [2.907, 4.197, 15.535], [7.321, 3.623, 14.181], [4.478, 6.61, 16.182], [2.991, 1.533, 16.829], [10.326, 6.695, 13.917], [6.78, 8.338, 14.12], [9.869, 0.144, 15.518], [6.135, 7.416, 16.191], [2.903, 7.542, 18.672], [0.194, 2.351, 16.915], [8.63, 3.838, 11.924], [2.991, 0.97, 20.054], [5.084, 9.933, 17.728], [3.755, 7.378, 14.587], [5.388, 2.187, 17.299], [8.098, 0.651, 11.516], [9.933, 4.299, 14.294], [5.666, 9.782, 14.808], [9.831, 2.326, 18.521]]}, "structure_after_r2SCAN": {"cell_angstrom": [10.5, 10.5, 29.0], "elements": "Si Si Si O O O O O Si O O O O O O O O O Si O Si O O O Si O O O O O Si O Si O O Si Si O Si Si Si O O O Si O O O Si O O Si O Si Si O O O O O O O O Si O O O Si Si O Si Si Hf O O Hf Hf O Hf O O O O O O Hf O Hf O Hf Hf O O Hf Hf O O O O Hf O O Hf O O O O Hf Hf Hf O Hf O O O O O Hf O O O O O Hf O Hf Hf O Hf O O O Hf O Hf O O O O O Hf O O O O Ga Ce O O Ga O Ce Ce O O Ga O O O O O O Ce O O Ga", "tags": "1010001100100101101101001010101101011000111101100110110100011001010110001221222122211212222212121222111211211122111121211121212211112222212111211111111111111111111111", "positions_angstrom": [[5.529, 9.526, 10.638], [5.356, 6.507, 5.865], [5.552, 1.567, 9.149], [4.18, 5.397, 5.704], [1.628, 4.806, 5.632], [1.114, 8.47, 7.799], [7.576, 1.345, 15.056], [4.86, 4.065, 12.396], [8.049, 5.33, 6.077], [6.78, 2.412, 8.53], [8.896, 6.596, 12.267], [6.089, 2.103, 6.013], [2.906, 4.525, 7.928], [2.154, 1.403, 9.975], [0.042, 10.028, 6.0], [6.694, 5.632, 11.341], [4.67, 5.017, 9.78], [6.75, 5.894, 5.272], [3.236, 5.506, 9.157], [4.062, 10.166, 10.921], [1.043, 8.726, 6.207], [5.466, 8.172, 9.758], [2.514, 9.02, 5.648], [9.442, 9.755, 8.333], [0.684, 0.915, 9.54], [4.476, 9.098, 7.551], [6.838, 1.761, 12.499], [7.927, 3.803, 6.585], [1.398, 8.443, 14.991], [8.487, 1.21, 6.782], [8.311, 5.429, 11.306], [0.712, 9.777, 9.976], [0.017, 8.71, 8.957], [1.512, 7.25, 12.277], [3.513, 2.834, 5.991], [3.446, 1.207, 10.962], [8.988, 0.759, 14.434], [0.571, 7.324, 5.546], [4.574, 1.642, 6.364], [4.758, 7.742, 8.385], [9.034, 3.593, 13.468], [9.064, 7.901, 14.943], [6.596, 9.316, 11.816], [6.93, 9.365, 19.652], [0.358, 5.767, 5.985], [9.896, 1.447, 10.393], [6.316, 0.214, 9.73], [5.62, 6.753, 7.448], [9.351, 6.058, 8.511], [2.136, 5.499, 10.341], [8.782, 5.194, 9.744], [4.083, 9.208, 5.97], [4.671, 2.129, 10.354], [2.493, 6.052, 11.863], [9.804, 0.37, 7.204], [9.762, 7.393, 9.372], [4.896, 7.964, 5.246], [0.142, 5.61, 7.606], [4.504, 1.344, 7.969], [3.421, 7.972, 16.695], [2.213, 4.846, 12.921], [0.369, 1.413, 7.909], [4.37, 0.25, 5.547], [5.124, 5.248, 11.347], [9.456, 5.36, 5.25], [5.152, 2.288, 14.533], [3.315, 7.041, 8.552], [6.684, 2.33, 14.027], [3.004, 8.511, 15.188], [8.207, 6.273, 7.397], [3.06, 4.377, 6.305], [7.349, 2.369, 6.994], [3.392, 3.31, 13.566], [10.368, 5.43, 23.533], [6.872, 8.237, 23.588], [4.995, 0.643, 16.013], [1.622, 9.388, 23.157], [10.37, 10.68, 23.534], [8.619, 4.138, 23.162], [2.057, 4.395, 17.747], [1.62, 7.918, 21.767], [1.618, 5.394, 21.575], [3.369, 5.43, 23.528], [0.568, 6.102, 15.9], [10.594, 1.408, 19.829], [3.37, 1.554, 22.058], [1.366, 10.197, 17.473], [8.622, 9.387, 23.162], [6.867, 2.988, 23.589], [6.869, 1.551, 22.064], [1.62, 4.138, 23.157], [8.618, 2.667, 21.775], [1.693, 2.473, 14.549], [3.371, 6.804, 22.059], [8.66, 5.558, 19.441], [5.128, 10.644, 21.576], [7.092, 4.278, 19.009], [3.371, 8.24, 23.584], [5.125, 5.394, 21.577], [5.12, 4.138, 23.159], [5.005, 5.284, 17.147], [4.321, 3.786, 19.196], [1.571, 0.886, 15.792], [8.621, 7.917, 21.773], [4.091, 6.452, 11.797], [8.644, 6.841, 17.886], [8.619, 5.391, 21.578], [6.995, 8.083, 18.049], [1.206, 4.174, 15.798], [3.956, 3.531, 17.292], [5.123, 7.918, 21.77], [10.368, 1.552, 22.061], [3.32, 6.32, 19.886], [1.474, 7.191, 18.268], [3.274, 10.145, 15.164], [5.122, 7.391, 18.476], [8.619, 10.642, 21.579], [8.646, 10.442, 19.367], [6.869, 5.428, 23.536], [8.498, 9.434, 17.561], [6.981, 6.658, 19.928], [10.336, 6.525, 20.037], [1.618, 10.643, 21.575], [1.602, 10.414, 19.465], [10.373, 8.24, 23.585], [5.006, 10.493, 19.521], [5.124, 9.388, 23.159], [1.618, 2.667, 21.768], [1.441, 5.493, 19.364], [3.101, 1.693, 12.421], [6.612, 1.387, 19.9], [8.551, 1.709, 18.21], [6.871, 6.802, 22.062], [5.121, 2.669, 21.769], [10.369, 6.803, 22.06], [6.87, 10.678, 23.538], [3.371, 10.681, 23.527], [8.615, 10.105, 13.33], [3.368, 2.99, 23.583], [3.3, 9.228, 19.553], [5.273, 5.487, 19.36], [10.338, 9.354, 19.46], [10.37, 2.99, 23.586], [10.182, 4.232, 19.019], [9.428, 1.984, 13.4], [6.918, 2.55, 18.493], [10.364, 8.232, 17.04], [3.21, 4.289, 15.424], [7.532, 3.717, 14.142], [4.8, 6.784, 16.103], [3.291, 1.654, 16.691], [10.576, 6.807, 13.828], [7.064, 8.378, 14.049], [10.15, 0.265, 15.377], [6.482, 7.54, 16.064], [3.268, 7.741, 18.527], [0.525, 2.482, 16.799], [8.824, 4.002, 11.924], [3.358, 1.182, 19.872], [5.438, 10.045, 17.588], [4.084, 7.507, 14.456], [5.699, 2.3, 17.176], [8.213, 0.653, 11.419], [10.122, 4.422, 14.28], [5.949, 9.873, 14.691], [10.186, 2.53, 18.403]]}, "run_times": ["melt and quench of 2 cells with the learned potential PET-MAD, 64 runs (166 atoms): 2,570 to 5,156 s each on 4 vCPUs (AMD EPYC, Intel Xeon).", "r²SCAN relaxation, 128 runs (166 atoms): 388 to 4,850 s each on 16 vCPUs (AMD EPYC, Intel Xeon).", "HSE06 single point, 4 runs (166 atoms): 879 to 1,239 s each on 16 vCPUs (AMD EPYC, Intel Xeon)."]}